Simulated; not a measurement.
{"formula": "Mg14CrBi", "space_group": "Amm2", "property": "altermagnetism and spin splitting", "method": {"name": "r²SCAN", "program": "dft", "known_error": "Its classing of a given order agreed with a second analysis for all 137 antiferromagnets in our tests, so it is as sure as the calculated order and structure."}, "notes": ["The values leave out spin–orbit coupling.", "The remaining notes are on the crystal's structure and ground state.", "r²SCAN puts the magnetic metals Cr, Fe and Co too low in energy beside many of their compounds, so one that has been made can seem unstable, most of all where that element is among its competing phases.", "r²SCAN can give a metal moments that are too large, or that the real one lacks, and can choose the wrong order."], "structure": {"cell": {"a": 10.317, "b": 6.347, "c": 10.986}, "sites": [["Mg", "2a", 0, 0, 0], ["Mg", "2a", 0, 0, 0.4995], ["Mg", "4c", 0.2455, 0, 0.6691], ["Mg", "4c", 0.2533, 0, 0.1647], ["Mg", "4d", 0, 0.249, 0.2505], ["Mg", "4e", 0.5, 0.251, 0.7491], ["Mg", "8f", 0.2513, 0.2442, 0.9166], ["Cr", "2b", 0.5, 0, 0.9999], ["Bi", "2b", 0.5, 0, 0.502]], "relaxed_in": "r²SCAN", "starting_structure": "a calculated one from the Alexandria database"}, "values": {"is_altermagnet": false, "largest_spin_moment_within_a_sphere_μB": 4.15}, "ground_state": {"method": "r²SCAN", "program": "dft", "energy_above_hull_meV_per_atom": 70, "magnetic_order": "antiferromagnetic"}, "notes_on_the_results": {"notes": ["In the calculated order, spins are opposed in 2/3 of the Cr–Cr pairs at 6.34 Å. The real crystal's pattern can be another.", "It isn't an altermagnet, since a translation takes one spin's atoms to the other's, which makes the two spins' bands the same at every k-point. None of the orders that were searched is one."]}}